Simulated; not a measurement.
{"formula": "KTaO3", "space_group": "Pm-3m", "property": "sound speeds, the Debye temperature, and rough estimates of the thermal conductivity", "method": {"name": "Christoffel's equation for sound, starting from the crystal as relaxed in r²SCAN+D4", "program": "dft", "run_in": "r²SCAN+D4", "by_quantity": ["Debye temperature, longitudinal speed of sound, transverse speed of sound: r²SCAN+D4, from the elastic constants"], "in_general": "The elastic constants, from strained cells in the ground state's own method, give the speeds and the Debye temperature. Cahill's model gives the conductivity of a glass, and Slack's formula a rough one for the crystal, with no scattering calculated and the anharmonicity guessed from Poisson's ratio. In our test on 51 measured crystals, with r²SCAN's elastic constants, Slack's was typically off by a factor of 2.6, either way. The ground state's own program gives the stresses. Our own scripts fit the elastic constants to them, and apply the published formulas."}, "values": {"longitudinal_sound_speed_of_a_polycrystal_in_km/s": 7.48, "shear_sound_speed_of_a_polycrystal_in_km/s": 4.41, "Debye_mean_of_the_sound_speeds_in_km/s": 4.84, "highest_sound_speed_in_any_direction_in_km/s": 8.16, "lowest_sound_speed_in_any_direction_in_km/s": 3.92, "acoustic_impedance_of_a_polycrystal_in_MRayl": 52.6, "Debye_temperature_from_the_elastic_constants_in_K": 619, "least_lattice_thermal_conductivity_at_300_K_by_Cahill's_model_in_W/(m_K)": 1.31, "lattice_thermal_conductivity_at_300_K_by_Slack's_formula_in_W/(m_K)": 53.6}, "structure": {"cell": {"a": 3.985}, "sites": [["K", "1a", 0, 0, 0], ["Ta", "1b", 0.5, 0.5, 0.5], ["O", "3c", 0, 0.5, 0.5]], "relaxed_in": "r²SCAN+D4", "starting_structure": "a measured one from the Crystallography Open Database"}, "notes_on_the_results": {"notes": ["Sound, from the elastic constants by the DFT code's r²SCAN+D4: in a polycrystal 7.48 km/s lengthwise and 4.41 in shear, from a bulk modulus of 211 GPa, a shear modulus of 136 GPa and a density of 7.03 g/cm³. Its acoustic impedance is 52.6 MRayl.", "The three waves' speeds in km/s are 8.16, 3.92 and 3.92 along a. Over all directions they range from 3.92 to 8.16.", "Debye temperature: 619 K, from a mean speed of 4.84 km/s, which is over the single crystal's directions and weights the slowest waves most.", "Cahill's model gives 1.31 W/(m K) at 300 K for the conductivity that its lattice would have as a glass, which is roughly the least that it could have.", "Slack's formula gives 54 W/(m K) at 300 K, for 5 atoms in the primitive cell and a Grüneisen parameter of 1.43, which is only guessed from Poisson's ratio, 0.23. No scattering of phonons was calculated.", "A scan of these strained cells with the program dftd4 found no sharp step in D4."]}, "run_times": {"this_calculation": ["r²SCAN+D4 relaxation in a fixed cell for the elastic constants, 3 runs (5 atoms, 250 k-points, 1 step): 4 to 6 s each on 4 vCPUs, summing to 14 s.", "dftd4, D4 dispersion coefficients under strain (5 atoms): 2 s on 4 vCPUs (AMD EPYC).", "Together these used 64 vCPU-seconds."]}}